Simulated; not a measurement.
{"formula": "Zn2Ga5Sn", "space_group": "Immm", "property": "plasma frequency and Fermi velocity", "method": {"name": "r²SCAN", "program": "The DFT code and BoltzTraP2 26.3.1", "known_error": "In our tests on 28 metals, its plasma frequencies missed the measured ones by 13% in the median and were mostly too high, most of all in the magnets Fe and FeSn, at 1.7 and 2.6 times the measured."}, "notes": ["BoltzTraP2 interpolated the bands from 13202 irreducible k-points. The sums over the Fermi surface are at 300 K, without spin–orbit coupling. The plasma frequency is Drude's, unscreened. All electrons are taken to have one mean free path λ, which isn't calculated. Correlations that make electrons heavier are left out.", "The remaining notes are on the crystal's structure and ground state.", "r²SCAN puts grey tin, the reference for Sn, about 0.1 eV per atom too far below white tin, the metal (against the real difference in Mehl et al., arXiv:2010.07168). So a metal's formation energy can be about 0.1 eV too high for each Sn atom, as our fit to measured intermetallics also finds, with a wide scatter. That changes its energy above the hull only where elemental Sn is a competing phase."], "caution": "The crystal's structure or ground state is in some doubt; see the notes after the results.", "values": {"plasma_frequency_eV": 7.89, "rms_fermi_velocity_1e5_m_per_s": 11.2, "resistivity_times_mean_free_path_1e-16_ohm_m2": 9.38, "lowest_plasma_frequency_eV": 7.44, "highest_plasma_frequency_eV": 8.34, "resistivity_times_mean_free_path_along_best_axis_1e-16_ohm_m2": 8.7, "resistivity_times_mean_free_path_along_worst_axis_1e-16_ohm_m2": 10.3}, "structure": {"cell": {"a": 3.92, "b": 7.914, "c": 9.548}, "sites": [["Zn", "4i", 0, 0, 0.2688], ["Ga", "2a", 0, 0, 0], ["Ga", "8l", 0, 0.3025, 0.3592], ["Sn", "2d", 0.5, 0, 0.5]], "relaxed_in": "r²SCAN", "starting_structure": "a calculated one from the Alexandria database"}, "ground_state": {"method": "r²SCAN", "program": "dft", "energy_above_hull_meV_per_atom": 126, "magnetic_order": "none"}, "notes_on_the_results": {"notes": ["The plasma frequency is 8.34 eV along a, 7.86 along c and 7.44 along b, with a root mean square of 7.89. On their own k-mesh, these sums have 0.35 states per eV and atom at the Fermi level.", "The resistivity times λ is 8.70 × 10⁻¹⁶ Ω m² along a, 9.24 along c and 10.3 along b, with a harmonic mean of 9.38.", "The remaining notes are on the crystal's structure and ground state.", "The crystal's relaxation moved far from the starting structure."]}, "run_times": {"this_property": ["r²SCAN single point with band energies (8 atoms, 288 k-points, bands at 98 k-points): 24 s on 4 vCPUs (Intel Xeon).", "r²SCAN single point with band energies, 16 runs (8 atoms, 288 k-points): from 9 s (bands at 320 k-points) to 79 s (bands at 2,201 k-points) on 16 vCPUs, summing to 9.5 min.", "BoltzTraP2, band interpolation and Boltzmann transport, 4 runs (8 atoms, 8 bands): from 9 s (265 irreducible k-points) to 23 s (1,642 irreducible k-points) on 4 vCPUs (AMD EPYC), summing to 57 s.", "BoltzTraP2, band interpolation and Boltzmann transport, 2 runs (8 atoms, 8 bands): 59 s (4,246 irreducible k-points) and 11 min (13,202 irreducible k-points) on 32 vCPUs.", "Together these used 9.1 vCPU-hours."]}}